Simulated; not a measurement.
{"formula": "SrCaTeSe", "space_group": "R3m", "property": "point defect", "of": {"defect": "Te on Se's site"}, "method": {"name": "HSE06 supercell at one k-point, with the atoms held where r²SCAN+rVV10 left them after a search in PBEsol, and corrected for its size", "program": "VASP 6.6.1, with our DFT code for the band gap and the permittivities, and pydefect 0.10.1 for the correction"}, "notes": ["Charges from +2 to −2 were calculated, in a supercell of 48 atoms whose images lie 11.8 Å apart. There, at one mean-value k-point, away from Γ, VASP relaxed 15 defect structures with PBEsol, and then, with r²SCAN+rVV10, the best at each charge that the defect held. A relaxation stops, often at its first step in the second functional, once it is predicted to gain under 4 meV more in the first or 8 meV in the second, and that gain is counted. One that runs out of steps may have up to 50 meV left. The size correction (after Kumagai and Oba) uses a static permittivity of 10.8 to 10.9 by axis.", "An electron that might trap itself beside it wasn't sought. Only the nearest neighbours are listed, so longer bonds may be left out.", "The remaining notes are on the crystal's structure and ground state.", "The gap in r²SCAN+rVV10 is typically 20 to 30% too narrow, by our tests.", "With spin–orbit coupling a gap in r²SCAN+rVV10 is usually too narrow, so it needn't be nearer the real one than the gap without."], "caution": "Some of these results are doubtful; see the notes after them.", "values": {"host_band_gap_eV": 2.41, "stable_charges": [0], "transition_levels": []}, "structure": {"cell": {"a": 4.442, "c": 21.86}, "sites": [["Sr", "3a", 0, 0, 0], ["Ca", "3a", 0, 0, 0.4895], ["Te", "3a", 0, 0, 0.2401], ["Se", "3a", 0, 0, 0.7486]], "relaxed_in": "r²SCAN+rVV10", "starting_structure": "a calculated one from the Alexandria database"}, "ground_state": {"method": "r²SCAN+rVV10", "program": "our DFT code", "energy_above_hull_meV_per_atom": 42, "magnetic_order": "none"}, "notes_on_the_results": {"notes": ["VASP then ran HSE06 on one of the defect's structures and on the perfect cell, with the atoms held. Those are the states that were stable in r²SCAN or might become so, and the hybrid hasn't tested any other charge. The valence-band top is the perfect cell's highest level, moved by r²SCAN's step from its k-point to the true top, and the gap of 2.4 eV is HSE06's by our DFT code. These values leave out spin–orbit coupling, which narrows the ground state's gap by 0.24 eV.", "The defect is neutral at every Fermi level, with no level found in the gap. No positive state was found to be stable in the gap. No negative state was found to be stable in the gap.", "Counting from the valence-band top, the study from r²SCAN+rVV10's energies, in the same gap, has no level in the gap.", "At a charge of 0, it has 3 Ca at 3.13 Å and 3 Sr at 3.23 Å, where Se had 3 Ca at 3.04 Å and 3 Sr at 3.13 Å.", "HSE06 often makes so wide a gap too narrow, by a few tenths of an eV or, in the widest, by over 2 eV, so levels may lie further from one edge or both than is given, and one just inside the true gap may be missed."], "on_the_method": {"known_error": "This sort of defect wasn't checked systematically, but donors' levels deeper than 0.1 eV were 0.3 eV from measured ones on average, and anion vacancies' 0.5 eV."}}, "run_times": {"this_property": ["Our DFT code, r²SCAN single point, 2 runs (4 atoms): 6 s (108 k-points) and 10 s (338 k-points) on 4 vCPUs (AMD EPYC).", "Our DFT code, r²SCAN single point with band energies, 2 runs (4 atoms, 108 k-points): 8 s (bands at 8 k-points) and 13 s (bands at 69 k-points) on 4 vCPUs (AMD EPYC).", "Our DFT code, HSE06 single point (4 atoms, 108 k-points): 14 s on 16 vCPUs (AMD EPYC).", "Our DFT code, r²SCAN single point with band energies (4 atoms, 196 k-points, bands at 4 k-points): 7 s on 4 vCPUs (AMD EPYC).", "Our DFT code, r²SCAN DFPT Γ-point phonons, permittivity and Born charges with their ground state (4 atoms, 108 k-points, further k-points of its own for the field's response): 47 s on 4 vCPUs (AMD EPYC).", "pydefect, finite-size charge corrections, 17 runs: 1 to 3 s each on 4 vCPUs (AMD EPYC), summing to 38 s.", "Its runs, timed or not, include those on the perfect crystal, and the semilocal search for the defect's structures."]}}